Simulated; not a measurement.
{"formula": "La3Ag2Au9", "space_group": "Immm", "property": "optical response and colour of a metal", "method": {"name": "r²SCAN", "program": "dft", "known_error": "In our tests on 21 metals, its reflectance near 633 nm missed the measured one by 4 percentage points in the median, but by 19 to 28 in copper, TiN and AuAl₂, and in an earlier test by 38 in VN."}, "notes": ["The spectrum is that of independent particles, without local fields or spin–orbit coupling. The free electrons' damping isn't calculated, but taken as 0.1 eV. The transitions between bands are smeared by 0.1 eV, and their lifetimes, which would smooth peaks and dips, are left out.", "A reflectance is a flat surface's at normal incidence, and the colour is that of its mirror reflection in daylight. They and ε are means over polarisations. The film is free-standing and has that mean ε, and the sunlight is AM1.5G. The sphere is far smaller than the wavelength, and a value for a range is a mean over photon energy.", "r²SCAN puts the filled d bands of Au too high, so any transitions from them begin too low, in a true metal by some tenths of an eV. r²SCAN misplaces the f levels of La, so the transitions from or to them are unreliable.", "The lowest plasmon is taken as the first energy at which ε₁ rises through zero with an ε₂ under 2, or under 5 if that zero is sharp. The strongest peak of energy loss can lie far higher. Over 8 eV ε₁ often grazes zero, so the plasmon can be many eV wide, and another zero could have counted. Its energy hasn't been tested against measurement."], "structure": {"cell": {"a": 4.603, "b": 9.717, "c": 13.779}, "sites": [["La", "2a", 0, 0, 0], ["La", "4i", 0, 0, 0.2936], ["Ag", "4h", 0, 0.1818, 0.5], ["Au", "2d", 0.5, 0, 0.5], ["Au", "8l", 0, 0.2881, 0.1313], ["Au", "8l", 0, 0.361, 0.3395]], "relaxed_in": "r²SCAN", "starting_structure": "a calculated one from the Alexandria database"}, "values": {"unscreened_plasma_energy_of_free_electrons_eV": 3.72, "least_unscreened_plasma_energy_over_polarisations_eV": 2.96, "polarisation_of_plasmon_and_onset": "along a", "lowest_plasmon_eV": 22.86, "interband_onset_eV": null, "reflectance_percent": {"450 nm": 42, "550 nm": 51, "633 nm": 59, "650 nm": 61}, "permittivity_at_633_nm": {"ε1": -6.4, "ε2": 12}, "interband_ε2": {"0.5 eV": 83, "0.75 eV": 56, "1 eV": 36, "1.25 eV": 28, "1.5 eV": 21, "2 eV": 12, "3 eV": 9.3, "5 eV": 7.2}, "plasmonic_quality_−ε1/ε2_at_633_nm": 0.53, "colour_CIELAB": {"L*": 77, "a*": 3, "b*": 11, "C*": 11}, "sunlight_absorbed_by_an_opaque_piece_percent": 39, "daylight_through_a_10_nm_film_percent": 38, "width_of_hyperbolic_range_eV": 0.0, "absorption_of_a_small_sphere_in_water_um2_per_um3": {"400 to 700 nm": 24, "700 to 1350 nm": 5.2}, "mean_interband_ε2_from_800_to_2500_nm": 42}, "ground_state": {"method": "r²SCAN", "program": "dft", "energy_above_hull_meV_per_atom": 45, "magnetic_order": "none"}, "notes_on_the_results": {"notes": ["The free electrons' plasma energy is 3.72 eV (4.6 along a, 3.4 along b and 3.0 along c). The plasmon is given for light polarised along a, where the crystal conducts best. That polarisation's ε₁ first rises through zero at 2.79 eV, but with an ε₂ of 10 that is too damped to count as a plasmon. The lowest zero that is sharp, or has little loss, is the plasmon at 22.86 eV.", "For light polarised along a, the ε₂ of the transitions between bands is already over 1 at 0.3 eV, the lowest energy that is looked at, so no onset is given. A clear window, in which it stays under 1 just above the plasmon, is looked for only where the plasmon lies under 5 eV.", "At 633 nm, depending on the polarisation, it reflects 53% along a, 62% along b and 62% along c, a contrast of 9 points.", "The absorption of a small sphere of it in water has no strong, clear peak between 0.5 and 5 eV, but rises to 70 μm² per μm³ by 5 eV. The sphere's plasmon needs ε₁ near −3.5 and a small ε₂.", "From 2.64 eV to 3.23 eV, ε₁ is negative for one polarisation and positive for another, and that is the widest of several such stretches. But to count as hyperbolic it has to be larger in size than ε₂ in both, and no such range is 0.05 eV wide. Within that stretch it comes nearest at 2.84 eV, where ε is 0.20 + 10i along a, 1.1 + 8.5i along b and −1.1 + 8.9i along c."]}, "run_times": {"this_property": ["r²SCAN single point with independent-particle optics (14 atoms, 288 k-points, 144-point k-mesh for the optics, 247 bands, k·p interpolation between the k-points): 1.9 min on 16 vCPUs (Intel Xeon)."]}}